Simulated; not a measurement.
{"formula": "Eu3ReO6(BO3)", "space_group": "P6_3", "property": "relaxed structure and formation energy", "method": {"name": "r²SCAN", "program": "dft", "known_error": "On oxides and halides in our tests, it missed measured formation enthalpies by 0.07 eV per atom and volumes by 1% on average. Its competing phases and elements may have used any of our builds. Put on one zero, their energies agreed within 0.13 meV per atom in nine of ten, but about one magnetic run in fifty ended in another state."}, "notes": ["A learned potential took the relaxation's first steps, and DFT finished it. No distortion of lower symmetry was looked for, except any that an order of spins or orbitals brings, so the crystal may be unstable against one.", "The values with spin–orbit coupling rest on a further run, with no atom moved and the spins started along c. All the others leave it out.", "The hull is built from a list of measured and predicted phases of these elements, in the same method. Most of those were relaxed by a learned potential and then loosely by DFT, which in a few left the potential's cell as it was.", "In our tests the cohesive energies of 22 transition metals missed by 0.4 eV per atom on average, and a compound carries its elements' errors in proportion.", "The states at the Fermi level are averaged over about 0.1 eV.", "A label such as O1 counts that element's sites, in the structure's order.", "Our list of phases has no other structure of this formula, so none was compared.", "r²SCAN can make the volume of a compound of divalent Eu 5% too small. It also binds trivalent Eu too weakly, by about 0.6 eV for each Eu atom beyond its usual error, in our test against measurement.", "r²SCAN can choose the wrong magnetic order in a metal."], "caution": "Some of these results are doubtful; see the notes after them.", "values": {"formation_energy_eV_per_atom": -2.814, "energy_above_hull_meV_per_atom": 0, "cohesive_energy_eV_per_atom": 6.09, "band_gap_eV": 0.0, "states_at_fermi_level_per_eV_per_atom": 0.87, "unenhanced_sommerfeld_coefficient_mJ_per_K2_per_mol_of_atoms": 2.05, "density_g_per_cm3": 7.39, "volume_Å3_per_atom": 12.8, "magnetic_order": "ferromagnetic", "kind_of_order_is_decided_in_this_method": false, "net_moment_μB_per_formula_unit": 19.0, "formation_energy_with_spin_orbit_eV_per_atom": -2.82, "band_gap_with_spin_orbit_eV": 0.0, "states_at_fermi_level_with_spin_orbit_per_eV_per_atom": 0.88, "dimensions_of_bonding": 3, "is_polar": true, "nearest_neighbours_Å": {"B–O": 1.37, "Re–O": 1.84, "Eu–O": 2.36}, "neighbours": {"Eu": "8 O at 2.36 to 2.63 Å", "Re": "6 O (3 at 1.84 and 3 at 1.93 Å) [ReO₆ octahedron, angles 82 to 107°]", "B": "3 O at 1.37 Å", "O1": "1 B at 1.37 Å and 3 Eu (1 at 2.38, 1 at 2.50 and 1 at 2.57 Å)", "O2": "1 Re at 1.93 Å and 3 Eu (1 at 2.46, 1 at 2.51 and 1 at 2.63 Å)", "O3": "1 Re at 1.84 Å and 2 Eu at 2.36 and 2.39 Å"}, "shortest_distances_of_other_pairs_Å": {"Eu–B": 2.9, "Eu–Re": 3.51, "Eu–Eu": 3.91}, "lowest_mixture_of_other_formulas": [{"formula": "Eu2ReO6", "space_group": "P2_12_12_1", "share_of_atoms": 0.643, "formation_energy_eV_per_atom": -2.679, "structure_is_by_analogy": true}, {"formula": "EuBO3", "space_group": "Cmcm", "share_of_atoms": 0.357, "formation_energy_eV_per_atom": -3.023, "structure_is_by_analogy": true}], "energy_above_that_mixture_meV_per_atom": -12}, "structure": {"cell": {"a": 8.668, "c": 5.507}, "sites": [["Eu", "6c", 0.0793, 0.3517, 0], ["Re", "2b", "1/3", "2/3", 0.4528], ["B", "2a", 0, 0, 0.3419], ["O", "6c", 0.0442, 0.1757, 0.3499], ["O", "6c", 0.1396, 0.6166, 0.2358], ["O", "6c", 0.2127, 0.7415, 0.6501]], "relaxed_in": "r²SCAN", "before_relaxation": {"source": "a guess, made by putting other elements into another crystal's structure, and relaxing or resizing it with learned potentials", "space_group": "P6_3", "cell": {"a": 8.678, "c": 5.51}, "sites": [["Eu", "6c", 0.0782, 0.3507, 0], ["Re", "2b", "1/3", "2/3", 0.4509], ["B", "2a", 0, 0, 0.3411], ["O", "6c", 0.0407, 0.1747, 0.3497], ["O", "6c", 0.1373, 0.6152, 0.2335], ["O", "6c", 0.2143, 0.7457, 0.6484]]}}, "notes_on_the_results": {"notes": ["Through its 8 O, Eu shares edges with 4 Eu, 2 Re and 1 B, and corners with 6 Eu, 1 Re and 1 B. Through its 6 O, Re shares edges with 6 Eu, and corners with 3 Eu. Through its 3 O, B shares edges with 3 Eu, and corners with 3 Eu.", "The formation energy is relative to distorted bcc Eu (antiferromagnetic in r²SCAN), hcp Re, α-rhombohedral B and O₂ molecules.", "The relaxed crystal is itself among the listed phases, one built by analogy with a form of Eu₃WBO₉.", "Its Eu has a moment of about 6 μB, which marks it as trivalent, or nearly so. The real trivalent ion has no moment in its ground state, since its orbital moment, which is left out here, cancels its spin. r²SCAN also puts its one empty majority-spin 4f level at or just above the Fermi level, which closes any real gap or makes it far too narrow.", "The magnetic order is undecided, since the lowest states are too close to rank with confidence.", "Any gap is under 0.05 eV. Its Fermi level lies less than 0.1 eV above a gap of about 0.4 eV, with 2 electrons between them for every 28 atoms, and about 0.2 eV below a gap of about 0.5 eV, with 4 holes between them for every 28 atoms. r²SCAN puts europium's filled 4f states too high, which often closes a gap, and then makes its magnetic order unreliable. In that functional the crystal's electrons nearly fill whole bands, so the real one may well be a semiconductor."]}, "run_times": {"relaxation_and_ground_state": ["The learned potential PET-OMat, first guess at the structure, which DFT may not use (28 atoms): 9 s on 4 vCPUs (AMD EPYC).", "r²SCAN single point (28 atoms, 36 k-points, spin-polarised): 1.8 min on 4 vCPUs (Intel Xeon).", "r²SCAN single point, 16 runs (spin-polarised): from 27 s (28 atoms, 96 k-points, light settings) to 11 min (56 atoms, 162 k-points) on 16 vCPUs (Intel Xeon), summing to 51 min.", "r²SCAN relaxation (28 atoms, 175 k-points, spin-polarised, 8 steps): 2.5 min on 16 vCPUs (Intel Xeon).", "r²SCAN single point with band energies, 3 runs (28 atoms, 324 k-points, spin-polarised): from 2.0 min (bands at 10 k-points) to 3.6 min (bands at 96 k-points) on 16 vCPUs (Intel Xeon), summing to 7.7 min.", "r²SCAN single point with density of states (28 atoms, 96 k-points, 768-point k-mesh for the density of states, spin-polarised): 6.2 min on 16 vCPUs (Intel Xeon).", "r²SCAN+SOC single point with density of states (28 atoms, 96 k-points, 768-point k-mesh for the density of states): 52 min on 16 vCPUs (Intel Xeon).", "Together these used 32 vCPU-hours."]}}